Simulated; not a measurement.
{"formula": "Hf10FeSb5", "space_group": "I422", "property": "magnetic ground state among collinear orders", "method": {"name": "r²SCAN", "program": "dft", "known_error": "On metals of V to Ni other than oxides and halides in our tests, it told rightly whether a magnet has a net moment or is an antiferromagnet in 82 of 96, made strong magnets' net moments 14% too large on average, and gave moments to 13 of 22 that have no magnetic order. Its competing phases and elements may have used any of our builds. Put on one zero, their energies agreed within 0.13 meV per atom in nine of ten, but about one magnetic run in fifty ended in another state."}, "notes": ["The moments are spins alone, and a site's is that within a sphere whose radius is about 0.4 of its atom's shortest bond.", "A label such as Hf2 counts that element's sites, in the structure's order.", "The values with spin–orbit coupling rest on a further run, with no atom moved and the spins started along c. All the others leave it out.", "Plain r²SCAN's moments in the antiferromagnetic metals that we tested were about right where the measured ones are large, but 1 to 2 μB too high where those are about 2 μB or less. Plain r²SCAN also gives moments, small or large, to many metals that have no magnetic order."], "caution": "Some of these results are doubtful; see the notes after them.", "values": {"magnetic_order": "antiferromagnetic", "kind_of_order_is_decided_in_this_method": false, "net_moment_μB_per_formula_unit": 0.0, "site_moments_μB": {"Hf2": [0.04, -0.04], "Fe": [2.56, -2.56]}, "with_spin_orbit": {"sizes_of_spin_moments_μB": {"Fe": 2.57}}, "without_it_on_the_same_k_points": {"sizes_of_spin_moments_μB": {"Fe": 2.58}}, "list_of_orders": [{"order": "the ground state's order (spins opposed in none of the Fe–Fe pairs at 5.55 Å and half at 8.24 Å)", "energy_meV_per_magnetic_atom": -0.6}, {"order": "parallel spins", "energy_meV_per_magnetic_atom": 0}, {"order": "spins opposed in none of the Fe–Fe pairs at 5.55 Å and 3/4 at 8.24 Å", "energy_meV_per_magnetic_atom": 5.8}, {"order": "spins opposed in none of the Fe–Fe pairs at 5.55 Å and all at 8.24 Å", "energy_meV_per_magnetic_atom": 16.0}, {"order": "spins opposed in all of the Fe–Fe pairs at 5.55 Å and half at 8.24 Å", "energy_meV_per_magnetic_atom": 19.6}]}, "structure": {"cell": {"a": 10.973, "c": 5.551}, "sites": [["Hf", "4c", 0, 0.5, 0], ["Hf", "16k", 0.0757, 0.216, 0.7595], ["Fe", "2a", 0, 0, 0], ["Sb", "2b", 0, 0, 0.5], ["Sb", "8j", 0.336, 0.836, 0.25]], "relaxed_in": "r²SCAN", "starting_structure": "a calculated one, made by putting other elements into a structure from the Materials Project or the Crystallography Open Database and relaxing it with the learned potential PET-OMat"}, "ground_state": {"method": "r²SCAN", "program": "dft", "energy_above_hull_meV_per_atom": 0}, "notes_on_the_results": {"notes": ["By their coarse meshes of k-points, the list's energies can be several meV off.", "The magnetic order is undecided, since the lowest states are too close to rank with confidence. One of them has a net moment of 2.1 μB per formula unit, and the values are for another. Spins are parallel out to 5.55 Å, and opposed in half of the Fe–Fe pairs at 8.24 Å and in all at 10.97 Å. The spins form alternating (110) layers, 7.8 Å apart.", "This is the lowest state found from six collinear starts. The list's distances and energies, per Fe, are from rougher runs with fewer k-points, on the structure relaxed from parallel spins. With the full k-points, and relaxed only where that promised a gain, this state lies 1.6 meV per Fe below parallel spins. Relaxing this order promised next to no gain, so its structure is the one to which the parallel start relaxed. The list leaves out the state without moments, which lies at +516."]}}